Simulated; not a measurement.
{"formula": "Tl2Pb3USe6", "space_group": "C2/m", "property": "magnetic ground state among collinear orders", "method": {"name": "r²SCAN+rVV10", "program": "dft", "known_error": "On compounds of Ce, Yb and the actinides in our tests, it told rightly whether a magnet has a net moment or is an antiferromagnet in 29 of 41, and gave moments to 30 of 43 that have no magnetic order. Its competing phases and elements may have used any of our builds. Put on one zero, their energies agreed within 0.13 meV per atom in nine of ten, but about one magnetic run in fifty ended in another state."}, "notes": ["The moments are spins alone, and a site's is that within a sphere whose radius is about 0.4 of its atom's shortest bond.", "A label such as Se2 counts that element's sites, in the structure's order.", "The values with spin–orbit coupling rest on a further run, with no atom moved and the spins started along c. All the others leave it out. A small change in an actinide's spin doesn't show that the coupling matters little.", "A partly filled 5f shell has several states in r²SCAN, and a calculation can end in one that is up to 0.1 eV per atom above the lowest, with another gap and another ranking of the magnetic orders.", "The moments on uranium are the spins alone, without the orbital moment, which opposes the spin and is usually as large or larger. The real moments on uranium, and their order, may be quite different, or they may vanish.", "r²SCAN puts the filled 5f levels of uranium too high and the empty ones too low, so the real gap may be much wider than r²SCAN's.", "The ground state's band edges weren't searched for again with spin–orbit coupling, so its gap with that may be too wide. The ground state's two gaps alone don't show whether spin–orbit coupling has inverted the bands.", "With spin–orbit coupling a gap in r²SCAN+rVV10 is usually too narrow, unless the bands are inverted, so it needn't be nearer the real one than the gap without."], "caution": "Some of these results are doubtful; see the notes after them.", "values": {"magnetic_order": "antiferromagnetic", "kind_of_order_is_decided_in_this_method": false, "net_moment_μB_per_formula_unit": 0.0, "site_moments_μB": {"U": [2.04, -2.04], "Se2": [0.04, -0.04]}, "with_spin_orbit": {"sizes_of_spin_moments_μB": {"U": 1.88}}, "without_it_on_the_same_k_points": {"sizes_of_spin_moments_μB": {"U": 2.04}}, "list_of_orders": [{"order": "the ground state's order (spins opposed in all of the U–U pairs at 7.42 Å and all at 7.69 Å)", "energy_meV_per_magnetic_atom": -0.6}, {"order": "spins opposed in none of the U–U pairs at 7.42 Å and half at 7.69 Å", "energy_meV_per_magnetic_atom": -0.4}, {"order": "spins opposed in all of the U–U pairs at 7.42 Å and half at 7.69 Å", "energy_meV_per_magnetic_atom": -0.4}, {"order": "spins opposed in half of the U–U pairs at 7.42 Å and 3/4 at 7.69 Å", "energy_meV_per_magnetic_atom": -0.2}, {"order": "parallel spins", "energy_meV_per_magnetic_atom": 0}]}, "structure": {"cell": {"a": 7.718, "b": 13.309, "c": 7.421, "beta": 110.19}, "sites": [["Tl", "4g", 0, 0.1687, 0], ["Pb", "2c", 0, 0, 0.5], ["Pb", "4h", 0, 0.3404, 0.5], ["U", "2b", 0, 0.5, 0], ["Se", "4i", 0.2786, 0, 0.2555], ["Se", "8j", 0.2289, 0.3517, 0.2407]], "relaxed_in": "r²SCAN+rVV10", "starting_structure": "a calculated one from the Alexandria database"}, "ground_state": {"method": "r²SCAN+rVV10", "program": "dft", "energy_above_hull_meV_per_atom": 18}, "notes_on_the_results": {"notes": ["By their coarse meshes of k-points, the list's energies can be several meV off.", "The lowest orders that were compared lie within 1 meV per magnetic atom of each other, so in this method the crystal would order only below about 10 K, if at all, unless other pairs of spins couple more strongly.", "The magnetic order is undecided, since the lowest states are too close to rank with confidence. One of them has a net moment of 2.0 μB per formula unit, and the values are for another. Spins are opposed in all of the U–U pairs at 7.42 Å and in all at 7.69 Å. With its spins parallel, the net moment is 2.00 μB per formula unit, which counts the spin outside the spheres too.", "This is the lowest state found from eight collinear starts. The list's distances and energies, per U, are from rougher runs with fewer k-points, on the structure relaxed from parallel spins. With the full k-points, and relaxed only where that promised a gain, this state lies 0.4 meV per U below parallel spins. Relaxing this order promised next to no gain, so its structure is the one to which the parallel start relaxed. The gap depends on the order: in r²SCAN+rVV10 and on the same k-points, another state, with a net moment of 2.0 μB per formula unit, has a gap that is 0.20 eV narrower. The list leaves out further states, from 0.0 up."]}}